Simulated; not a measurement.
{"formula": "MgZnW2N4", "space_group": "P-3m1", "property": "elastic stiffness", "method": {"name": "r²SCAN, from the stresses under strains of about 1% with the atoms relaxed, at 0 K", "program": "dft", "known_error": "In our tests of r²SCAN on semiconductors and insulators without moments, the bulk modulus was typically 6% from the measured one (167 crystals), and the shear modulus 4%, mostly too high (57)."}, "notes": ["The constants are the independent ones, in Voigt's notation, with x along a and y in the plane of a and b.", "The first three moduli are a polycrystal's, as Hill's means of Reuss's and Voigt's bounds, and they give the sound speeds and the Debye temperature. The hydrostatic bulk modulus is a single crystal's, in the limit of zero pressure. The minimum conductivity is Cahill's estimate of what vibrations alone would carry in the same solid fully disordered, at high temperature, and isn't the crystal's.", "An elastically stable crystal can still have unstable vibrations.", "The values leave out spin–orbit coupling."], "values": {"bulk_modulus_GPa": 284, "shear_modulus_GPa": 155, "young_modulus_GPa": 393, "poisson_ratio": 0.27, "elastically_stable": true, "elastic_constants_GPa": {"C11": 604, "C12": 189, "C13": 112, "C33": 539, "C44": 94.0, "C14": 12.4}, "density_g_per_cm3": 10.9, "hydrostatic_bulk_modulus_GPa": 283, "bulk_modulus_bounds_GPa": [283, 286], "shear_modulus_bounds_GPa": [141, 168], "universal_anisotropy_index": 0.97, "bulk_over_shear_modulus": 1.84, "young_moduli_along_x_y_z_GPa": [532, 532, 508], "linear_compressibilities_along_x_y_z_per_TPa": [1.06, 1.06, 1.41], "longitudinal_sound_speed_km_per_s": 6.7, "transverse_sound_speed_km_per_s": 3.76, "mean_sound_speed_km_per_s": 4.19, "debye_temperature_K": 584, "minimum_lattice_thermal_conductivity_W_per_m_K": 1.7}, "structure": {"cell": {"a": 2.907, "c": 10.664}, "sites": [["Mg", "1a", 0, 0, 0], ["Zn", "1b", 0, 0, 0.5], ["W", "2d", "1/3", "2/3", 0.2475], ["N", "2d", "1/3", "2/3", 0.6306], ["N", "2d", "1/3", "2/3", 0.874]], "relaxed_in": "r²SCAN", "starting_structure": "a calculated one from the Open Quantum Materials Database"}, "ground_state": {"method": "r²SCAN", "program": "dft", "energy_above_hull_meV_per_atom": 17, "magnetic_order": "none"}, "notes_on_the_results": {"notes": ["The remaining notes are on the crystal's structure and ground state.", "At its size, the gap in r²SCAN is typically 20 to 40% too narrow, by our tests, and can be under half the real one."]}, "run_times": {"this_property": ["r²SCAN relaxation in a fixed cell for the elastic constants, 5 runs (8 atoms, 784 k-points): from 5 s (2 steps) to 17 s (5 steps) on 16 vCPUs (AMD EPYC), summing to 61 s.", "r²SCAN single point for the elastic constants (8 atoms, 784 k-points): 7 s on 4 vCPUs (AMD EPYC).", "Together these used 17 vCPU-minutes."]}}